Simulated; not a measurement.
{"material": "Ni(111) on N-ended TaN(0001) (tungsten carbide structure)", "family": "metal films on conducting carbides and nitrides", "design": {"metal": "Ni(111)", "substrate": "theta-TaN(0001):N"}, "interface": "Ni(111) on N-ended TaN(0001) (tungsten carbide structure)", "metal_structure": "fcc", "model": "A clean film on a clean face, at 0 K. It is strained to a common cell with at least six of its atoms to a layer, and never to a smaller one or a multiple of that, even where the two lattices match, so it usually meets the face at many different sites. The work of adhesion is the work to part them, or twice the metal's surface energy if that is less. The contact angle follows from it by the Young–Dupré equation.", "method": "r²SCAN+rVV10 with PAW at 450 eV, in the DFT code. The learned potential PET-MAD searched for the face's reconstruction and the film's placing, and DFT relaxed the lowest that it found, with the ceramic's lower half held and the film's outer layers rigid. There is no dipole correction. Each material's crystal and surface energy, and an insulator's band edges, were calculated once beforehand, and aren't among this design's timed runs.", "check_against_measurements": {"summary": "The work of adhesion was compared with published wetting, mostly read at second hand (Samsonov 1980, Xiao 1996, Nicholas 1998, Frage 2002, and others). Nearly all is of liquid drops, whose works were divided by 0.78, the median ratio of the liquids' measured tensions to the calculated surface energies. Only six pairs on these crystals were scored, too few for a verdict. Changes between Ag, Cu, Co and Ni on TiN were 0.89 J/m² off, against 1.68 for predicting none. The one change of substrate was 2.7 J/m² off, against a single doubtful angle for Co on ZrN, so the least change is supported only for a change of metal. On TiN and TiC, Ag, Cu, Co and Sn came out 0.5 to 1.2 J/m² too high. Pairs that reacted in the laboratory or were disputed were left out, though some are allowed here, such as Co on TiC. The angle was not scored, and the height is unchecked. Those six are all on the rock salt structure. Two that were found later, Cu on Mo₂C and Ag on Ti₂SnC, were missed by 0.1 and 0.2 J/m². The second was calculated to wet fully, so its value is just twice silver's surface energy. The other structures are unchecked, as are films of Sb, Bi and compounds.", "properties": {"work of adhesion": {"bar": "missed, with an error in a change of 1.30 J/m² where at most 0.45 was allowed, on 4 independent changes where 8 were needed", "least_change_taken_as_resolved": "1.5 J/m²"}}}, "warnings": ["This face's ending names its highest atoms, or an ionic crystal's highest cation, which needn't make up its whole outer plane.", "The pair was screened for reactions by a potential with no spin, which can miss this metal's."], "work_of_adhesion_J_per_m2": 3.72, "work_to_part_J_per_m2": 3.72, "work_to_part_before_sides_relax_J_per_m2": 4.65, "work_to_part_by_PET_MAD_J_per_m2": 2.94, "given_back_as_sides_relax_J_per_m2": {"film": 0.09, "ceramic": 0.85}, "contact_angle_degrees": 60, "metal_surface_energy_J_per_m2": 2.47, "ceramic_surface_energy_mean_of_both_faces_J_per_m2": 4.51, "first_layer_above_highest_ceramic_atom_angstrom": 1.58, "first_layer_to_nearest_ceramic_atom": {"Ni–Ta": {"least_angstrom": 2.71, "mean_angstrom": 3.03, "film_atoms": 13, "film_atoms_near_the_least": 7, "near_means_within_angstrom": 0.35}, "Ni–N": {"least_angstrom": 1.82, "mean_angstrom": 1.93, "film_atoms": 13, "film_atoms_near_the_least": 13, "near_means_within_angstrom": 0.35}}, "in_the_top_angstrom_of_a_cell_of_the_bare_face": "1 N", "area_angstrom2": 66.9, "film_principal_strains": [-0.0054, -0.0054], "angle_as_laid_between_film_shortest_in_plane_bond_and_face_shortest_repeat_degrees": 13.9, "k_mesh": [4, 4, 1], "crystals": ["TaN is indexed in P-6m2, with a = 2.930 Å, c = 2.880 Å, as DFT relaxed it. It started from the Crystallography Open Database's entry 1538016, which PET-MAD relaxed first."], "structure_relaxed_by_PET_MAD": {"cell_angstrom": [[-4.395, 7.612, 0.0], [-8.789, 0.0, 0.0], [0.0, 0.0, 25.619]], "elements": ["Ta", "Ta", "Ta", "Ta", "Ta", "Ta", "Ta", "Ta", "Ta", "N", "N", "N", "N", "N", "N", "N", "N", "N", "Ta", "Ta", "Ta", "Ta", "Ta", "Ta", "Ta", "Ta", "Ta", "N", "N", "N", "N", "N", "N", "N", "N", "N", "Ta", "Ta", "Ta", "Ta", "Ta", "Ta", "Ta", "Ta", "Ta", "N", "N", "N", "N", "N", "N", "N", "N", "N", "Ni", "Ni", "Ni", "Ni", "Ni", "Ni", "Ni", "Ni", "Ni", "Ni", "Ni", "Ni", "Ni", "Ni", "Ni", "Ni", "Ni", "Ni", "Ni", "Ni", "Ni", "Ni", "Ni", "Ni", "Ni", "Ni", "Ni", "Ni", "Ni", "Ni", "Ni", "Ni", "Ni", "Ni", "Ni", "Ni", "Ni", "Ni", "Ni", "Ni", "Ni", "Ni", "Ni", "Ni", "Ni", "Ni", "Ni", "Ni", "Ni", "Ni", "Ni", "Ni"], "positions_angstrom": [[-13.18, 7.609, 5.5], [-7.32, 7.609, 5.5], [-10.25, 7.609, 5.5], [-10.25, 2.534, 5.5], [-4.39, 2.534, 5.5], [-7.32, 2.534, 5.5], [-11.715, 5.072, 5.5], [-5.855, 5.072, 5.5], [-8.785, 5.072, 5.5], [-2.93, 1.692, 6.962], [-5.86, 1.692, 6.962], [-8.79, 1.692, 6.962], [-4.395, 4.23, 6.962], [-7.325, 4.23, 6.962], [-10.255, 4.23, 6.962], [-5.86, 6.767, 6.962], [-8.79, 6.767, 6.962], [-11.72, 6.767, 6.962], [0.0, 0.0, 8.377], [-2.93, 0.0, 8.377], [-5.86, 0.0, 8.377], [-1.465, 2.537, 8.377], [-4.395, 2.537, 8.377], [-7.325, 2.537, 8.377], [-2.93, 5.075, 8.377], [-5.86, 5.075, 8.377], [-8.79, 5.075, 8.377], [-2.933, 1.692, 9.769], [-5.854, 1.69, 9.793], [-8.786, 1.69, 9.766], [-4.392, 4.231, 9.784], [-7.325, 4.228, 9.78], [-10.253, 4.234, 9.767], [-5.862, 6.77, 9.783], [-8.795, 6.765, 9.792], [-11.719, 6.774, 9.79], [-8.804, -0.0, 11.29], [-2.942, -0.001, 11.279], [-5.86, 0.003, 11.306], [-10.253, 2.542, 11.258], [-4.39, 2.553, 11.292], [-7.31, 2.535, 11.282], [-11.722, 5.091, 11.277], [-5.859, 5.078, 11.266], [-8.782, 5.071, 11.291], [-2.911, 1.699, 12.438], [-5.833, 1.711, 12.542], [-8.792, 1.708, 12.426], [-4.402, 4.288, 12.562], [-7.276, 4.223, 12.524], [-10.266, 4.224, 12.431], [-5.901, 6.735, 12.548], [-8.78, 6.75, 12.545], [-11.75, 6.776, 12.538], [-11.565, 7.852, 14.124], [-13.263, 9.659, 14.204], [-10.476, 3.854, 14.197], [-15.638, 9.176, 14.195], [-12.167, 5.561, 14.006], [-12.911, 3.269, 14.131], [-9.252, 8.583, 14.08], [-13.918, 7.364, 14.14], [-14.596, 5.01, 13.932], [-6.549, 2.63, 14.065], [-16.258, 6.859, 13.989], [-8.147, 4.421, 14.159], [-9.76, 6.198, 14.119], [-10.556, 8.916, 16.116], [-7.825, 3.065, 16.143], [-9.487, 4.836, 16.149], [-10.196, 2.485, 16.169], [-11.193, 6.548, 16.112], [-11.887, 4.239, 16.129], [-16.984, 9.526, 16.138], [-12.9, 8.307, 16.147], [-13.566, 5.967, 16.089], [-14.279, 3.665, 16.097], [-15.265, 7.756, 16.128], [-7.124, 5.438, 16.088], [-8.82, 7.192, 16.098], [-5.121, 2.288, 18.118], [-6.811, 4.045, 18.118], [-8.502, 5.802, 18.118], [-9.178, 3.46, 18.118], [-10.192, 7.558, 18.118], [-10.868, 5.216, 18.118], [-11.544, 2.874, 18.118], [-11.882, 9.315, 18.118], [-12.558, 6.973, 18.118], [-13.234, 4.631, 18.118], [-14.248, 8.729, 18.118], [-14.925, 6.387, 18.118], [-16.615, 8.144, 18.118], [-11.544, 7.949, 20.119], [-13.234, 9.705, 20.119], [-10.53, 3.85, 20.119], [-15.601, 9.12, 20.119], [-12.22, 5.606, 20.119], [-12.896, 3.264, 20.119], [-9.178, 8.534, 20.119], [-13.91, 7.363, 20.119], [-14.587, 5.021, 20.119], [-6.473, 2.679, 20.119], [-16.277, 6.778, 20.119], [-8.164, 4.436, 20.119], [-9.854, 6.192, 20.119]]}, "structure_relaxed_by_DFT": {"cell_angstrom": [[-4.395, 7.612, 0.0], [-8.789, 0.0, 0.0], [0.0, 0.0, 25.619]], "elements": ["Ta", "Ta", "Ta", "Ta", "Ta", "Ta", "Ta", "Ta", "Ta", "N", "N", "N", "N", "N", "N", "N", "N", "N", "Ta", "Ta", "Ta", "Ta", "Ta", "Ta", "Ta", "Ta", "Ta", "N", "N", "N", "N", "N", "N", "N", "N", "N", "Ta", "Ta", "Ta", "Ta", "Ta", "Ta", "Ta", "Ta", "Ta", "N", "N", "N", "N", "N", "N", "N", "N", "N", "Ni", "Ni", "Ni", "Ni", "Ni", "Ni", "Ni", "Ni", "Ni", "Ni", "Ni", "Ni", "Ni", "Ni", "Ni", "Ni", "Ni", "Ni", "Ni", "Ni", "Ni", "Ni", "Ni", "Ni", "Ni", "Ni", "Ni", "Ni", "Ni", "Ni", "Ni", "Ni", "Ni", "Ni", "Ni", "Ni", "Ni", "Ni", "Ni", "Ni", "Ni", "Ni", "Ni", "Ni", "Ni", "Ni", "Ni", "Ni", "Ni", "Ni", "Ni", "Ni"], "positions_angstrom": [[-13.18, 7.609, 5.5], [-7.32, 7.609, 5.5], [-10.25, 7.609, 5.5], [-10.25, 2.534, 5.5], [-4.39, 2.534, 5.5], [-7.32, 2.534, 5.5], [-11.715, 5.072, 5.5], [-5.855, 5.072, 5.5], [-8.785, 5.072, 5.5], [-2.93, 1.692, 6.962], [-5.86, 1.692, 6.962], [-8.79, 1.692, 6.962], [-4.395, 4.23, 6.962], [-7.325, 4.23, 6.962], [-10.255, 4.23, 6.962], [-5.86, 6.767, 6.962], [-8.79, 6.767, 6.962], [-11.72, 6.767, 6.962], [0.0, 0.0, 8.377], [-2.93, 0.0, 8.377], [-5.86, 0.0, 8.377], [-1.465, 2.537, 8.377], [-4.395, 2.537, 8.377], [-7.325, 2.537, 8.377], [-2.93, 5.075, 8.377], [-5.86, 5.075, 8.377], [-8.79, 5.075, 8.377], [-2.929, 1.69, 9.783], [-5.851, 1.688, 9.797], [-8.787, 1.691, 9.782], [-4.39, 4.231, 9.793], [-7.323, 4.224, 9.793], [-10.254, 4.23, 9.783], [-5.862, 6.766, 9.793], [-8.794, 6.76, 9.797], [-11.72, 6.773, 9.796], [-8.795, -0.003, 11.291], [-2.938, -0.011, 11.273], [-5.857, -0.001, 11.299], [-10.252, 2.536, 11.283], [-4.388, 2.543, 11.29], [-7.307, 2.531, 11.275], [-11.721, 5.088, 11.272], [-5.856, 5.073, 11.26], [-8.782, 5.068, 11.295], [-2.922, 1.686, 12.436], [-5.839, 1.709, 12.527], [-8.786, 1.696, 12.43], [-4.397, 4.281, 12.541], [-7.267, 4.203, 12.526], [-10.261, 4.227, 12.433], [-5.902, 6.731, 12.534], [-8.77, 6.745, 12.531], [-11.746, 6.76, 12.525], [-11.581, 7.866, 14.134], [-13.284, 9.666, 14.216], [-10.488, 3.863, 14.209], [-15.654, 9.193, 14.206], [-12.166, 5.56, 14.038], [-12.94, 3.27, 14.134], [-9.271, 8.603, 14.111], [-13.918, 7.369, 14.138], [-14.613, 5.032, 13.973], [-6.587, 2.646, 14.063], [-16.282, 6.894, 14.035], [-8.174, 4.461, 14.151], [-9.78, 6.221, 14.131], [-10.566, 8.939, 16.133], [-7.849, 3.09, 16.144], [-9.52, 4.849, 16.161], [-10.209, 2.495, 16.183], [-11.217, 6.567, 16.13], [-11.907, 4.239, 16.135], [-16.991, 9.524, 16.155], [-12.906, 8.331, 16.16], [-13.582, 5.983, 16.099], [-14.292, 3.674, 16.103], [-15.266, 7.767, 16.136], [-7.147, 5.445, 16.102], [-8.84, 7.194, 16.127], [-5.136, 2.299, 18.14], [-6.826, 4.056, 18.14], [-8.517, 5.812, 18.14], [-9.193, 3.47, 18.14], [-10.207, 7.569, 18.14], [-10.883, 5.227, 18.14], [-11.559, 2.885, 18.14], [-11.897, 9.326, 18.14], [-12.574, 6.983, 18.14], [-13.25, 4.641, 18.14], [-14.264, 8.74, 18.14], [-14.94, 6.398, 18.14], [-16.63, 8.155, 18.14], [-11.559, 7.959, 20.141], [-13.25, 9.716, 20.141], [-10.545, 3.861, 20.141], [-15.616, 9.13, 20.141], [-12.236, 5.617, 20.141], [-12.912, 3.275, 20.141], [-9.193, 8.545, 20.141], [-13.926, 7.374, 20.141], [-14.602, 5.032, 20.141], [-6.488, 2.69, 20.141], [-16.292, 6.788, 20.141], [-8.179, 4.446, 20.141], [-9.869, 6.203, 20.141]]}, "run_times": ["search of a film's placings with PET-MAD (106 atoms): 57 s on 16 vCPUs (Intel Xeon).", "r²SCAN+rVV10 relaxation of a slab (106 atoms): 1,541 s on 60 vCPUs (AMD EPYC).", "r²SCAN+rVV10 relaxation of a slab, 4 runs (52 to 54 atoms): 54 to 397 s each on 16 vCPUs (AMD EPYC, Intel Xeon)."]}